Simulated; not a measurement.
{"formula": "Sr3Tc2O7", "space_group": "I4/mmm", "property": "effective masses", "method": {"name": "r²SCAN without spin–orbit coupling or phonons, as the bare bands' conductivity masses, averaged over each edge's carriers at 300 K", "program": "The DFT code and BoltzTraP2 26.3.1", "known_error": "We have no test on magnets, whose masses depend strongly on the functional."}, "notes": ["A carrier's mass is the harmonic mean over directions.", "The distance to the next band is the least at one k-point, among the states within 0.1 eV of the edge.", "The moments are held in their order, which a real crystal may have lost at 300 K. Another order, even of nearly the same energy, can halve or double a heavy mass.", "Values are capped at 50 mₑ. A heavier mass is only rough, and the interpolation's noise can make it far too light.", "The remaining notes are on the crystal's structure and ground state.", "r²SCAN can choose the wrong magnetic order, or give one to a crystal that really has none."], "caution": "Some of these results are doubtful; see the notes after them.", "values": {"electron_mass_mₑ": 1.7, "electron_masses_by_direction_mₑ": {"in the ab plane": 1.1, "along c": 28}, "electron_density_of_states_mass_mₑ": 7.3, "effective_density_of_conduction_states_at_300_K_per_cm3": 5e+20, "distance_to_the_next_conduction_band_of_its_spin_eV": 0.0, "hole_mass_mₑ": 1.7, "hole_masses_by_direction_mₑ": {"in the ab plane": 1.1, "along c": "over 50"}, "hole_density_of_states_mass_mₑ": 4.5, "effective_density_of_valence_states_at_300_K_per_cm3": 2.4e+20, "distance_to_the_next_valence_band_of_its_spin_eV": 0.0}, "structure": {"cell": {"a": 3.945, "c": 20.561}, "sites": [["Sr", "2a", 0, 0, 0], ["Sr", "4e", 0, 0, 0.1852], ["Tc", "4e", 0, 0, 0.4018], ["O", "2b", 0, 0, 0.5], ["O", "4e", 0, 0, 0.3037], ["O", "8g", 0, 0.5, 0.0973]], "relaxed_in": "r²SCAN", "starting_structure": "a calculated one from the Alexandria database"}, "ground_state": {"method": "r²SCAN", "program": "dft", "energy_above_hull_meV_per_atom": 0, "magnetic_order": "antiferromagnetic"}, "notes_on_the_results": {"notes": ["Holes: 1.11 mₑ in the ab plane and over 130 along c, with a harmonic mean of 1.65. Their density-of-states mass, with all bands and valleys, is 4.49 mₑ. Two bands of one spin meet at the edge, to within 5 meV.", "The gap of these bands, 1.61 eV, is well under HSE06's, 2.97, so their edges may be other states than the real ones, or have other shapes.", "The magnetic cell is twice as large as the crystal's primitive cell. That folds the bands, so the next band can be the same one, brought from another wavevector.", "The remaining notes are on the crystal's structure and ground state.", "Without a U, the gap in r²SCAN of a compound with moments on an open d shell can be several times too narrow."]}, "run_times": {"this_property": ["r²SCAN single point with band energies, 7 runs (24 atoms, 189 k-points, spin-polarised): from 29 s (bands at 43 k-points) to 81 s (bands at 320 k-points) on 16 vCPUs (Intel Xeon), summing to 5.8 min.", "BoltzTraP2, band interpolation and Boltzmann transport (24 atoms, 22 bands, 746 irreducible k-points): 24 s on 4 vCPUs (AMD EPYC).", "Together these used 95 vCPU-minutes."]}}